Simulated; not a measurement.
{"formula": "ErPO4", "space_group": "I4_1/amd", "property": "the optical frequencies, with the atoms that move in each", "method": {"name": "lattice dynamics at Γ, starting from the crystal as relaxed in SCAN", "program": "VASP 6.6.1", "run_in": "SCAN", "as_run": ["VASP calculated the vibrations at Γ from displacements in SCAN, for the relaxed crystal."], "in_general": "The harmonic frequencies at the zone centre of the primitive cell are calculated in the ground state's own method and magnetic order, for a metal or an insulator. They leave out the longitudinal shift, anharmonicity and the rest of the zone, so they can't show that a crystal is stable. Against 15 or more crystals' measurements, r²SCAN's and HSE06's highest frequency was typically 2 or 3% off, more if soft. Our DFT code gives the force constants, or VASP the forces on displaced atoms, from which our own scripts take them. The scripts impose the crystal's symmetry and the acoustic sum rule, and find the modes.", "caveats": ["Our PAW files hold the 4f electrons of Er in the core, as those of a trivalent ion, so its 4f moments and levels are left out unless a method treats that shell by name."]}, "notes": ["VASP calculated the vibrations at Γ from displacements in SCAN, for the relaxed crystal."], "values": {"lowest_optical_vibration_at_Γ_in_cm⁻¹": 116, "highest_vibration_at_Γ_without_the_longitudinal_shift_in_cm⁻¹": 1067}, "structure": {"origin_choice": 2, "cell": {"a": 6.804, "c": 5.956}, "sites": [["Er", "4a", 0, 0.75, 0.125], ["P", "4b", 0, 0.25, 0.375], ["O", "16h", 0, 0.0737, 0.2136]], "relaxed_in": "SCAN", "starting_structure": "a measured one from the Crystallography Open Database"}, "notes_on_the_results": {"notes": ["Optical vibrations at Γ in cm⁻¹, each with the element that has the largest share of its kinetic energy: 116 (100% O), 133 (×2, 78% Er), 142 (95% Er), 185 (×2, 77% O), 200 (×2, 49% O), 238 (100% O), 265 (55% O), 299 (×2, 72% O), 313 (67% O), 326 (100% O), 340 (×2, 97% O), 417 (100% O), 484 (100% O), 514 (×2, 71% O), 562 (100% O), 576 (×2, 78% O), 631 (65% O), 656 (70% O), 989 (100% O), 994 (×2, 59% O), 1005 (100% O), 1026 (×2, 59% O), 1064 (55% O), 1067 (61% O). In a polar crystal these are the transverse frequencies.", "Each element's frequency in cm⁻¹, if one of its atoms moved in every primitive cell, all in step, with the other atoms held, as a root mean square over sites and directions: Er 154, P 738 and O 600. The root mean square of all the frequencies at Γ, with the three acoustic ones as zero, is 578 cm⁻¹."]}, "run_times": {"this_calculation": ["VASP, SCAN forces in one displaced cell for Γ phonons, 12 runs (12 atoms, 4×4×4 k-mesh): 46 s to 2.1 min each on 16 vCPUs, summing to 15 min."]}}